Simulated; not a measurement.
{"material": "ScRh₃ on Si(001)", "family": "metallic compounds on silicon and germanium", "design": {"semiconductor": "Si", "face": "(001)", "contact": "ScRh3"}, "name": "ScRh₃ on Si(001)", "semiconductor": "Si", "semiconductor_face": "(001)", "contact": "ScRh3", "contact_structure": "relaxed from COD 2310176", "contact_space_group": "Pm-3m", "spin": "none, so any magnetic order is left out", "terminating_element": null, "segregated_element": null, "method": "Periodic cells of alternating semiconductor and contact, each with two interfaces and its own orientation of the contact, which takes the strain. The learned potential PET-MAD chose each cell's endings and arrangement. Our DFT code then relaxed all but the semiconductor's middle in r²SCAN (PAW, 480 eV). A barrier joins r²SCAN's Fermi level to the bulk's HSE06 band edges through the electrostatic potential in that middle, with spin–orbit coupling in the valence edge. It and the interface energy are means of the cell's two interfaces. The interface energy is against the bulk semiconductor and the strained contact, whose strain energy is the learned potential's, at the chemical potentials given, and against the pure element for any added atoms. A relaxation has settled once its forces are under 0.12 eV/Å and the next step promises under 0.03 eV, or once they are under 0.35 eV/Å and two steps have gained under 0.03 eV.", "check_against_measurements": {"summary": "This method failed its comparison with measurements on such contacts. Against published barriers of 12 compound contacts on Si and Ge, half of them sputtered nitrides and most with one reading, it was 0.30 eV off (root mean square). The difference between two contacts was 0.36 eV off, which is worse than the 0.26 eV of predicting none, and had the right sign in only 7 of 18 pairs that differ by 0.2 eV or more. Three of the nitrides, including the worst miss, had an amorphous layer at the interface, which the calculation lacks, but it fails without them too. SiGe and interface energies are unchecked. So these values are this method's, and aren't known to be a real contact's.", "properties": {}}, "notes": ["every interface is clean and at 0 K; the search lets the outer 3 to 4 Å of each crystal mix, which for a reactive metal can take up most or all of the contact, as that may be only 11 Å thick", "the search is short and can miss the lowest arrangement, and the barriers have no image lowering or band bending", "the k-mesh is shifted to leave out the zone's centre, so states at a band's very edge aren't sampled; a negative barrier means that the Fermi level lies in the band, and its size is rough", "VASP supplied the band edges' small steps from the k-mesh to the true extrema, and the spin–orbit shift"], "caution": "Some of these results are doubtful; see the notes after them.", "electron_barrier_eV": 0.44, "hole_barrier_eV": 0.68, "hse06_band_gap_eV": 1.12, "interface_energy_J_per_m2": -1.38, "values_are": "means over the cells", "cells_without_a_result": 0, "barrier_standard_error_eV": 0.08, "barrier_standard_error_is": "from the 0.14 eV by which such a contact's cells usually scatter", "chemical_potentials_against_the_elements_eV": {"Si": 0.0, "Sc": -1.31, "Rh": -0.44}, "cells": [{"contact_face": "(110)", "contact_strains_percent": [-1.3, -6.9], "area_angstrom2": 59.2, "formula": "Rh44Sc16Si70", "electron_barrier_eV": 0.44, "hole_barrier_eV": 0.68, "interface_energy_J_per_m2": -1.83, "rough_electron_barriers_at_the_semiconductors_upper_and_lower_faces_from_the_field_in_its_middle_eV": [0.23, 0.65], "depth_of_the_deepest_atom_whose_bonding_differs_from_the_bulks_angstrom": 5.4, "k_mesh": [6, 4, 1], "largest_force_eV_per_angstrom": 0.073, "relaxation_settled": true, "thickest_mixed_layer_angstrom": 4.8, "contact_atoms": 60, "contact_atoms_over_3.6_angstrom_from_the_semiconductors": 23, "structure_from_the_learned_potential": {"lattice_angstrom": [[3.846, 3.846, 0.0], [-7.693, 7.693, 0.0], [-2.637, 4.545, 37.644]], "species": ["Rh", "Rh", "Rh", "Rh", "Rh", "Rh", "Si", "Sc", "Si", "Si", "Sc", "Sc", "Rh", "Rh", "Rh", "Rh", "Si", "Si", "Si", "Rh", "Si", "Si", "Rh", "Rh", "Si", "Si", "Rh", "Si", "Si", "Si", "Si", "Si", "Si", "Si", "Si", "Si", "Si", "Si", "Si", "Si", "Si", "Si", "Si", "Si", "Si", "Si", "Si", "Si", "Si", "Si", "Si", "Si", "Si", "Si", "Si", "Si", "Si", "Si", "Si", "Si", "Si", "Si", "Si", "Si", "Si", "Si", "Si", "Si", "Si", "Si", "Si", "Si", "Si", "Si", "Si", "Si", "Si", "Si", "Si", "Si", "Sc", "Si", "Si", "Si", "Si", "Rh", "Rh", "Rh", "Sc", "Sc", "Sc", "Si", "Si", "Si", "Rh", "Rh", "Rh", "Rh", "Rh", "Rh", "Rh", "Rh", "Rh", "Sc", "Sc", "Sc", "Rh", "Rh", "Rh", "Rh", "Rh", "Rh", "Sc", "Sc", "Sc", "Rh", "Rh", "Rh", "Rh", "Rh", "Rh", "Rh", "Rh", "Rh", "Sc", "Sc", "Sc", "Rh", "Rh", "Rh"], "cartesian_positions_angstrom": [[-0.915, 2.885, -14.571], [1.012, 4.87, -14.474], [-1.948, 7.997, -14.581], [-3.961, 6.023, -14.564], [-4.358, 10.352, -14.006], [-6.31, 8.351, -13.966], [-4.022, 8.13, -13.416], [-3.282, 3.537, -13.416], [1.051, 2.868, -13.078], [-2.143, 6.181, -13.043], [-1.009, 1.084, -12.534], [-5.791, 6.061, -12.511], [-0.751, 4.386, -12.311], [-5.084, 9.129, -11.443], [-0.806, 6.971, -11.195], [-3.017, 5.436, -10.802], [-3.29, 7.754, -10.77], [-2.139, 3.222, -10.748], [-6.793, 7.895, -10.403], [0.104, 2.503, -10.27], [0.256, 5.0, -10.195], [-4.988, 5.049, -9.834], [2.426, 3.968, -9.859], [-3.119, 9.724, -9.248], [-5.584, 9.539, -8.868], [-1.784, 5.813, -8.806], [-3.608, 3.464, -8.689], [-1.478, 2.107, -8.542], [-2.103, 7.878, -7.697], [-5.898, 7.518, -7.635], [2.04, 3.853, -7.41], [-1.822, 4.078, -7.238], [0.064, -0.001, -6.075], [0.131, 3.848, -6.064], [-0.09, 7.71, -6.159], [-3.939, 7.662, -6.195], [0.0, 1.923, -4.76], [0.0, 5.77, -4.76], [-3.846, 5.77, -4.76], [-3.846, 9.616, -4.76], [-5.77, 5.77, -3.4], [1.923, 1.923, -3.4], [-1.923, 1.923, -3.4], [-1.923, 5.77, -3.4], [-5.77, 7.693, -2.04], [1.923, 3.846, -2.04], [-1.923, 3.846, -2.04], [-1.923, 7.693, -2.04], [0.0, 7.693, -0.68], [-3.846, 7.693, -0.68], [0.0, 0.0, -0.68], [0.0, 3.846, -0.68], [-3.846, 5.77, 0.68], [-3.846, 9.616, 0.68], [0.0, 1.923, 0.68], [0.0, 5.77, 0.68], [-1.923, 1.923, 2.04], [-1.923, 5.77, 2.04], [-1.923, 9.616, 2.04], [-5.77, 9.616, 2.04], [-1.923, 3.846, 3.4], [-1.923, 7.693, 3.4], [-5.77, 7.693, 3.4], [1.923, 3.846, 3.4], [0.0, 0.0, 4.76], [0.0, 3.846, 4.76], [-3.846, 3.846, 4.76], [-3.846, 7.693, 4.76], [0.026, 1.914, 6.124], [0.009, 5.784, 6.111], [-3.852, 5.772, 6.141], [-3.88, 9.605, 6.103], [-1.994, 9.569, 7.444], [-1.884, 5.832, 7.479], [-1.905, 1.954, 7.468], [-5.756, 9.522, 7.532], [-1.889, 3.927, 8.827], [1.91, 3.829, 8.815], [-1.945, 7.744, 8.93], [-5.804, 7.516, 8.946], [0.011, 1.833, 9.61], [-3.868, 6.84, 10.118], [-3.802, 4.297, 10.132], [-3.849, 10.466, 10.212], [-0.062, 4.587, 10.188], [2.042, 3.972, 11.168], [-2.918, 8.556, 11.415], [-0.305, 6.391, 11.714], [-5.864, 8.001, 12.068], [-1.205, 3.212, 12.423], [-3.52, 5.596, 12.706], [-4.179, 10.142, 12.735], [-1.642, 7.558, 13.26], [0.915, 4.982, 13.157], [1.282, 2.672, 13.577], [-0.61, 0.826, 13.59], [-5.889, 6.067, 13.94], [-3.974, 7.985, 14.022], [-1.245, 5.237, 14.226], [-3.164, 3.317, 14.276], [-0.656, 2.742, 15.67], [-3.618, 5.699, 15.548], [-6.406, 8.491, 15.461], [-4.36, 10.297, 15.493], [-1.68, 7.614, 15.874], [1.133, 4.801, 15.905], [-1.262, 5.231, 17.016], [-4.116, 8.087, 16.879], [1.505, 2.502, 17.46], [-3.152, 3.342, 17.033], [-6.006, 6.208, 16.877], [-0.416, 0.579, 17.463], [-3.669, 5.752, 18.273], [-5.91, 7.995, 19.01], [-0.898, 2.982, 18.605], [-1.847, 7.782, 18.472], [-3.876, 9.811, 18.935], [1.016, 4.911, 18.612], [-3.32, 3.47, 19.733], [-5.501, 5.692, 20.439], [-0.594, 0.759, 20.247], [-1.394, 5.397, 19.73], [-3.614, 7.574, 20.408], [1.324, 2.677, 20.247], [-1.306, 7.223, 21.686], [-4.063, 9.982, 21.824], [0.881, 5.066, 21.356], [-3.12, 5.185, 21.697], [-5.99, 8.066, 21.697], [-1.222, 3.319, 21.512]]}, "structure_relaxed_in_r2scan": {"lattice_angstrom": [[3.846, 3.846, 0.0], [-7.693, 7.693, 0.0], [-2.653, 4.545, 37.646]], "species": ["Rh", "Rh", "Rh", "Rh", "Rh", "Rh", "Si", "Sc", "Si", "Si", "Sc", "Sc", "Rh", "Rh", "Rh", "Rh", "Si", "Si", "Si", "Rh", "Si", "Si", "Rh", "Rh", "Si", "Si", "Rh", "Si", "Si", "Si", "Si", "Si", "Si", "Si", "Si", "Si", "Si", "Si", "Si", "Si", "Si", "Si", "Si", "Si", "Si", "Si", "Si", "Si", "Si", "Si", "Si", "Si", "Si", "Si", "Si", "Si", "Si", "Si", "Si", "Si", "Si", "Si", "Si", "Si", "Si", "Si", "Si", "Si", "Si", "Si", "Si", "Si", "Si", "Si", "Si", "Si", "Si", "Si", "Si", "Si", "Sc", "Si", "Si", "Si", "Si", "Rh", "Rh", "Rh", "Sc", "Sc", "Sc", "Si", "Si", "Si", "Rh", "Rh", "Rh", "Rh", "Rh", "Rh", "Rh", "Rh", "Rh", "Sc", "Sc", "Sc", "Rh", "Rh", "Rh", "Rh", "Rh", "Rh", "Sc", "Sc", "Sc", "Rh", "Rh", "Rh", "Rh", "Rh", "Rh", "Rh", "Rh", "Rh", "Sc", "Sc", "Sc", "Rh", "Rh", "Rh"], "cartesian_positions_angstrom": [[-0.901, 2.856, -14.563], [1.033, 4.863, -14.451], [-1.937, 8.027, -14.581], [-3.95, 6.061, -14.534], [-4.36, 10.397, -14.026], [-6.282, 8.352, -14.023], [-3.999, 8.181, -13.422], [-3.263, 3.592, -13.408], [1.073, 2.866, -13.115], [-2.079, 6.237, -13.045], [-0.982, 1.085, -12.517], [-5.769, 6.1, -12.498], [-0.758, 4.348, -12.309], [-5.143, 9.136, -11.479], [-0.689, 6.926, -11.135], [-2.991, 5.486, -10.863], [-3.332, 7.784, -10.778], [-2.133, 3.243, -10.698], [-6.765, 7.925, -10.291], [0.075, 2.49, -10.21], [0.241, 4.931, -10.196], [-4.956, 5.07, -9.866], [2.397, 3.968, -9.85], [-3.102, 9.7, -9.257], [-5.55, 9.551, -8.823], [-1.744, 5.82, -8.822], [-3.62, 3.544, -8.612], [-1.512, 2.095, -8.51], [-2.134, 7.894, -7.724], [-5.914, 7.494, -7.647], [2.037, 3.862, -7.397], [-1.822, 4.123, -7.215], [0.07, 0.004, -6.072], [0.13, 3.842, -6.062], [-0.099, 7.715, -6.15], [-3.942, 7.653, -6.203], [0.0, 1.923, -4.76], [0.0, 5.77, -4.76], [-3.846, 5.77, -4.76], [-3.846, 9.616, -4.76], [-5.77, 5.77, -3.4], [1.923, 1.923, -3.4], [-1.923, 1.923, -3.4], [-1.923, 5.77, -3.4], [-5.77, 7.693, -2.04], [1.923, 3.846, -2.04], [-1.923, 3.846, -2.04], [-1.923, 7.693, -2.04], [0.0, 7.693, -0.68], [-3.846, 7.693, -0.68], [0.0, 0.0, -0.68], [0.0, 3.846, -0.68], [-3.846, 5.77, 0.68], [-3.846, 9.616, 0.68], [0.0, 1.923, 0.68], [0.0, 5.77, 0.68], [-1.923, 1.923, 2.04], [-1.923, 5.77, 2.04], [-1.923, 9.616, 2.04], [-5.77, 9.616, 2.04], [-1.923, 3.846, 3.4], [-1.923, 7.693, 3.4], [-5.77, 7.693, 3.4], [1.923, 3.846, 3.4], [0.0, 0.0, 4.76], [0.0, 3.846, 4.76], [-3.846, 3.846, 4.76], [-3.846, 7.693, 4.76], [0.022, 1.915, 6.131], [0.011, 5.776, 6.093], [-3.854, 5.772, 6.142], [-3.869, 9.61, 6.101], [-1.991, 9.576, 7.458], [-1.87, 5.819, 7.453], [-1.923, 1.946, 7.471], [-5.745, 9.535, 7.525], [-1.928, 3.944, 8.84], [1.874, 3.825, 8.837], [-1.97, 7.709, 8.882], [-5.789, 7.533, 8.959], [-0.014, 1.848, 9.548], [-3.838, 6.89, 10.134], [-3.844, 4.306, 10.132], [-3.827, 10.524, 10.229], [-0.085, 4.582, 10.181], [2.016, 3.97, 11.159], [-2.94, 8.64, 11.495], [-0.287, 6.4, 11.725], [-5.827, 8.033, 12.064], [-1.222, 3.2, 12.386], [-3.527, 5.608, 12.722], [-4.179, 10.2, 12.757], [-1.636, 7.559, 13.268], [0.907, 4.96, 13.15], [1.284, 2.658, 13.585], [-0.628, 0.847, 13.618], [-5.875, 6.078, 13.956], [-3.965, 7.995, 14.052], [-1.239, 5.24, 14.216], [-3.158, 3.319, 14.273], [-0.627, 2.721, 15.705], [-3.595, 5.699, 15.553], [-6.383, 8.481, 15.455], [-4.356, 10.302, 15.529], [-1.672, 7.624, 15.908], [1.114, 4.822, 15.918], [-1.252, 5.247, 17.022], [-4.104, 8.091, 16.92], [1.508, 2.504, 17.451], [-3.146, 3.352, 17.027], [-6.004, 6.212, 16.912], [-0.408, 0.594, 17.445], [-3.658, 5.749, 18.268], [-5.917, 8.004, 19.031], [-0.874, 2.973, 18.613], [-1.836, 7.786, 18.496], [-3.887, 9.823, 18.947], [1.024, 4.917, 18.594], [-3.284, 3.459, 19.736], [-5.521, 5.719, 20.44], [-0.583, 0.743, 20.248], [-1.379, 5.374, 19.739], [-3.63, 7.603, 20.396], [1.34, 2.676, 20.259], [-1.316, 7.23, 21.629], [-4.056, 9.985, 21.845], [0.902, 5.057, 21.325], [-3.144, 5.19, 21.668], [-6.0, 8.092, 21.733], [-1.234, 3.349, 21.514]]}}, {"contact_face": "(100)", "contact_strains_percent": [-1.3, -1.3], "area_angstrom2": 74.0, "formula": "Rh53Sc17Si82", "electron_barrier_eV": 0.39, "hole_barrier_eV": 0.73, "interface_energy_J_per_m2": -1.22, "rough_electron_barriers_at_the_semiconductors_upper_and_lower_faces_from_the_field_in_its_middle_eV": [0.46, 0.32], "depth_of_the_deepest_atom_whose_bonding_differs_from_the_bulks_angstrom": 5.6, "k_mesh": [4, 4, 1], "largest_force_eV_per_angstrom": 0.081, "relaxation_settled": true, "thickest_mixed_layer_angstrom": 3.3, "contact_atoms": 70, "contact_atoms_over_3.6_angstrom_from_the_semiconductors": 29, "structure_from_the_learned_potential": {"lattice_angstrom": [[3.846, 7.693, 0.0], [-7.693, 3.846, 0.0], [-1.073, 1.031, 34.714]], "species": ["Sc", "Rh", "Rh", "Sc", "Sc", "Sc", "Sc", "Rh", "Rh", "Rh", "Si", "Si", "Rh", "Si", "Rh", "Si", "Si", "Rh", "Rh", "Si", "Rh", "Rh", "Rh", "Rh", "Si", "Rh", "Si", "Si", "Rh", "Si", "Sc", "Si", "Si", "Si", "Si", "Si", "Si", "Si", "Si", "Si", "Si", "Si", "Si", "Si", "Si", "Si", "Si", "Si", "Si", "Si", "Si", "Si", "Si", "Si", "Si", "Si", "Si", "Si", "Si", "Si", "Si", "Si", "Si", "Si", "Si", "Si", "Si", "Si", "Si", "Si", "Si", "Si", "Si", "Si", "Si", "Si", "Si", "Si", "Si", "Si", "Si", "Si", "Si", "Si", "Si", "Si", "Si", "Si", "Si", "Si", "Si", "Si", "Si", "Si", "Si", "Si", "Sc", "Si", "Rh", "Si", "Rh", "Si", "Rh", "Rh", "Rh", "Rh", "Rh", "Si", "Si", "Rh", "Si", "Si", "Sc", "Rh", "Rh", "Sc", "Rh", "Sc", "Rh", "Rh", "Sc", "Sc", "Rh", "Rh", "Rh", "Rh", "Rh", "Rh", "Rh", "Rh", "Rh", "Rh", "Sc", "Sc", "Sc", "Sc", "Sc", "Rh", "Rh", "Rh", "Rh", "Rh", "Rh", "Rh", "Rh", "Rh", "Rh", "Rh", "Rh", "Rh", "Rh", "Rh"], "cartesian_positions_angstrom": [[-3.102, 7.226, -14.759], [-5.75, 7.549, -14.734], [-3.394, 4.555, -14.678], [2.512, 6.272, -14.667], [-6.025, 4.922, -14.609], [-0.746, 4.153, -14.579], [-3.731, 1.928, -14.584], [-0.357, 6.935, -14.446], [-2.503, 9.956, -14.378], [-1.148, 1.206, -14.367], [1.21, 7.73, -12.807], [-1.473, 8.078, -12.685], [1.014, 5.242, -12.56], [-5.222, 7.098, -12.559], [0.262, 2.507, -12.499], [-3.579, 3.869, -12.497], [-7.214, 3.624, -12.43], [-3.746, 8.806, -12.253], [-2.6, 6.054, -12.247], [-1.043, 4.3, -11.63], [-1.313, 10.071, -11.522], [-2.282, 2.134, -11.431], [-5.301, 5.147, -11.236], [2.429, 7.19, -10.851], [-0.028, 1.357, -10.478], [-0.233, 6.216, -10.399], [-0.036, 8.517, -10.219], [-3.595, 6.478, -10.196], [-5.447, 7.862, -10.109], [-3.711, 9.521, -10.078], [-3.702, 3.732, -9.515], [-5.934, 5.668, -8.959], [-1.863, 1.782, -8.942], [1.494, 5.938, -8.908], [-1.816, 9.556, -8.82], [-1.809, 5.882, -8.766], [1.901, 3.832, -7.619], [-1.867, 3.818, -7.521], [-5.737, 3.828, -7.48], [1.923, 7.687, -7.419], [-1.935, 7.713, -7.348], [0.011, 7.705, -6.066], [-3.8, 3.843, -6.135], [-3.917, 7.702, -6.133], [-7.674, 3.832, -6.117], [0.034, 3.841, -6.162], [0.0, 9.616, -4.76], [-3.846, 5.77, -4.76], [-3.846, 9.616, -4.76], [0.0, 1.923, -4.76], [0.0, 5.77, -4.76], [1.923, 5.77, -3.4], [-1.923, 1.923, -3.4], [-1.923, 5.77, -3.4], [-1.923, 9.616, -3.4], [-5.77, 5.77, -3.4], [1.923, 7.693, -2.04], [-1.923, 3.846, -2.04], [-1.923, 7.693, -2.04], [-5.77, 3.846, -2.04], [-5.77, 7.693, -2.04], [-3.846, 7.693, -0.68], [-7.693, 3.846, -0.68], [0.0, 3.846, -0.68], [0.0, 7.693, -0.68], [-3.846, 3.846, -0.68], [-3.846, 9.616, 0.68], [0.0, 1.923, 0.68], [0.0, 5.77, 0.68], [0.0, 9.616, 0.68], [-3.846, 5.77, 0.68], [-1.923, 5.77, 2.04], [-1.923, 9.616, 2.04], [-5.77, 5.77, 2.04], [1.923, 5.77, 2.04], [-1.923, 1.923, 2.04], [-1.923, 7.693, 3.4], [-5.77, 3.846, 3.4], [-5.77, 7.693, 3.4], [1.923, 7.693, 3.4], [-1.923, 3.846, 3.4], [0.0, 3.846, 4.76], [0.0, 7.693, 4.76], [-3.846, 3.846, 4.76], [-3.846, 7.693, 4.76], [-3.846, 11.539, 4.76], [0.034, 5.777, 6.062], [-0.023, 9.592, 6.134], [-3.866, 5.627, 6.326], [-3.878, 9.677, 6.008], [0.013, 1.889, 6.2], [1.817, 8.766, 7.377], [-2.012, 10.154, 7.418], [1.922, 6.317, 7.381], [-5.717, 4.926, 7.807], [-1.693, 5.938, 7.61], [-3.88, 7.896, 7.933], [-1.082, 8.076, 8.597], [-0.189, 1.953, 8.606], [1.154, 3.952, 8.225], [-0.665, 4.718, 9.362], [-4.328, 2.81, 9.47], [-3.455, 5.06, 8.947], [2.005, 5.82, 9.692], [0.988, 8.552, 9.632], [-2.63, 9.37, 9.808], [-5.874, 4.416, 10.179], [-8.086, 3.738, 9.929], [-1.94, 3.006, 10.046], [-5.332, 7.0, 10.067], [-2.964, 6.892, 10.409], [-0.13, 6.57, 10.538], [0.497, 2.157, 12.042], [-1.431, 7.771, 12.088], [0.852, 4.857, 12.056], [-4.865, 2.825, 12.288], [-7.495, 3.273, 12.165], [-1.822, 5.034, 12.212], [-4.415, 5.612, 12.176], [-2.201, 2.438, 12.248], [1.472, 7.519, 12.387], [-4.215, 8.39, 12.251], [-0.944, 0.956, 14.204], [-3.316, 3.998, 14.196], [-5.647, 7.082, 14.138], [-0.26, 6.307, 14.145], [-2.542, 9.392, 14.194], [-5.991, 4.423, 14.143], [-0.609, 3.616, 14.149], [-2.93, 6.717, 14.149], [2.442, 5.934, 14.229], [-3.728, 1.286, 14.211], [0.533, 2.091, 16.158], [-1.779, 5.162, 16.141], [-4.078, 8.234, 16.134], [1.291, 7.487, 16.172], [-4.852, 2.857, 16.175], [-7.533, 3.254, 16.161], [-2.168, 2.458, 16.177], [-4.45, 5.539, 16.147], [0.888, 4.783, 16.147], [-1.395, 7.861, 16.163], [-0.985, 0.933, 18.177], [-3.302, 3.998, 18.156], [-5.644, 7.078, 18.061], [-0.282, 6.336, 18.132], [-2.525, 9.42, 18.157], [-6.013, 4.388, 18.146], [-0.673, 3.598, 18.146], [-2.909, 6.727, 18.115], [2.47, 5.937, 18.068], [-3.693, 1.302, 18.202]]}, "structure_relaxed_in_r2scan": {"lattice_angstrom": [[3.846, 7.693, 0.0], [-7.693, 3.846, 0.0], [-1.063, 1.088, 34.676]], "species": ["Sc", "Rh", "Rh", "Sc", "Sc", "Sc", "Sc", "Rh", "Rh", "Rh", "Si", "Si", "Rh", "Si", "Rh", "Si", "Si", "Rh", "Rh", "Si", "Rh", "Rh", "Rh", "Rh", "Si", "Rh", "Si", "Si", "Rh", "Si", "Sc", "Si", "Si", "Si", "Si", "Si", "Si", "Si", "Si", "Si", "Si", "Si", "Si", "Si", "Si", "Si", "Si", "Si", "Si", "Si", "Si", "Si", "Si", "Si", "Si", "Si", "Si", "Si", "Si", "Si", "Si", "Si", "Si", "Si", "Si", "Si", "Si", "Si", "Si", "Si", "Si", "Si", "Si", "Si", "Si", "Si", "Si", "Si", "Si", "Si", "Si", "Si", "Si", "Si", "Si", "Si", "Si", "Si", "Si", "Si", "Si", "Si", "Si", "Si", "Si", "Si", "Sc", "Si", "Rh", "Si", "Rh", "Si", "Rh", "Rh", "Rh", "Rh", "Rh", "Si", "Si", "Rh", "Si", "Si", "Sc", "Rh", "Rh", "Sc", "Rh", "Sc", "Rh", "Rh", "Sc", "Sc", "Rh", "Rh", "Rh", "Rh", "Rh", "Rh", "Rh", "Rh", "Rh", "Rh", "Sc", "Sc", "Sc", "Sc", "Sc", "Rh", "Rh", "Rh", "Rh", "Rh", "Rh", "Rh", "Rh", "Rh", "Rh", "Rh", "Rh", "Rh", "Rh", "Rh"], "cartesian_positions_angstrom": [[-3.116, 7.182, -14.77], [-5.791, 7.506, -14.753], [-3.387, 4.506, -14.66], [2.519, 6.23, -14.658], [-6.021, 4.857, -14.607], [-0.774, 4.082, -14.58], [-3.766, 1.87, -14.608], [-0.346, 6.838, -14.413], [-2.543, 9.87, -14.342], [-1.155, 1.195, -14.389], [1.224, 7.722, -12.822], [-1.432, 8.01, -12.692], [0.986, 5.152, -12.557], [-5.246, 7.065, -12.592], [0.259, 2.442, -12.506], [-3.502, 3.788, -12.479], [-7.096, 3.529, -12.387], [-3.68, 8.66, -12.137], [-2.558, 5.975, -12.327], [-1.029, 4.253, -11.643], [-1.237, 10.012, -11.6], [-2.219, 2.068, -11.337], [-5.252, 5.107, -11.26], [2.502, 7.075, -10.97], [-0.051, 1.254, -10.471], [-0.234, 6.253, -10.428], [-0.051, 8.564, -10.094], [-3.55, 6.534, -10.305], [-5.492, 7.792, -10.075], [-3.738, 9.438, -9.979], [-3.69, 3.777, -9.524], [-5.993, 5.656, -8.997], [-1.905, 1.828, -8.888], [1.513, 5.959, -8.958], [-1.828, 9.564, -8.747], [-1.821, 5.907, -8.788], [1.894, 3.836, -7.631], [-1.873, 3.842, -7.5], [-5.752, 3.864, -7.465], [1.936, 7.676, -7.444], [-1.934, 7.698, -7.324], [0.03, 7.705, -6.067], [-3.809, 3.855, -6.128], [-3.929, 7.7, -6.133], [-7.682, 3.833, -6.107], [0.045, 3.848, -6.166], [0.0, 9.616, -4.76], [-3.846, 5.77, -4.76], [-3.846, 9.616, -4.76], [0.0, 1.923, -4.76], [0.0, 5.77, -4.76], [1.923, 5.77, -3.4], [-1.923, 1.923, -3.4], [-1.923, 5.77, -3.4], [-1.923, 9.616, -3.4], [-5.77, 5.77, -3.4], [1.923, 7.693, -2.04], [-1.923, 3.846, -2.04], [-1.923, 7.693, -2.04], [-5.77, 3.846, -2.04], [-5.77, 7.693, -2.04], [-3.846, 7.693, -0.68], [-7.693, 3.846, -0.68], [0.0, 3.846, -0.68], [0.0, 7.693, -0.68], [-3.846, 3.846, -0.68], [-3.846, 9.616, 0.68], [0.0, 1.923, 0.68], [0.0, 5.77, 0.68], [0.0, 9.616, 0.68], [-3.846, 5.77, 0.68], [-1.923, 5.77, 2.04], [-1.923, 9.616, 2.04], [-5.77, 5.77, 2.04], [1.923, 5.77, 2.04], [-1.923, 1.923, 2.04], [-1.923, 7.693, 3.4], [-5.77, 3.846, 3.4], [-5.77, 7.693, 3.4], [1.923, 7.693, 3.4], [-1.923, 3.846, 3.4], [0.0, 3.846, 4.76], [0.0, 7.693, 4.76], [-3.846, 3.846, 4.76], [-3.846, 7.693, 4.76], [-3.846, 11.539, 4.76], [0.068, 5.778, 6.061], [-0.006, 9.596, 6.158], [-3.806, 5.645, 6.289], [-3.86, 9.681, 5.996], [0.073, 1.892, 6.215], [1.82, 8.755, 7.419], [-2.022, 10.201, 7.409], [1.956, 6.342, 7.369], [-5.729, 4.928, 7.732], [-1.687, 5.981, 7.57], [-3.858, 7.933, 7.942], [-1.02, 8.134, 8.49], [-0.184, 1.95, 8.621], [1.171, 3.965, 8.2], [-0.662, 4.743, 9.301], [-4.233, 2.896, 9.555], [-3.5, 5.13, 8.826], [2.002, 5.835, 9.698], [0.952, 8.572, 9.706], [-2.532, 9.4, 9.777], [-5.87, 4.419, 10.163], [-8.086, 3.752, 9.943], [-1.862, 3.01, 10.055], [-5.374, 6.999, 10.05], [-3.014, 6.901, 10.391], [-0.143, 6.547, 10.531], [0.488, 2.129, 12.044], [-1.436, 7.776, 12.039], [0.831, 4.837, 12.029], [-4.87, 2.844, 12.32], [-7.481, 3.256, 12.16], [-1.842, 5.04, 12.213], [-4.442, 5.621, 12.204], [-2.217, 2.417, 12.226], [1.482, 7.48, 12.377], [-4.25, 8.388, 12.246], [-0.97, 0.96, 14.19], [-3.314, 3.993, 14.185], [-5.668, 7.083, 14.136], [-0.27, 6.305, 14.113], [-2.543, 9.384, 14.179], [-6.004, 4.422, 14.138], [-0.616, 3.607, 14.123], [-2.936, 6.728, 14.12], [2.449, 5.935, 14.222], [-3.731, 1.268, 14.184], [0.525, 2.078, 16.138], [-1.776, 5.163, 16.105], [-4.081, 8.226, 16.119], [1.279, 7.479, 16.153], [-4.852, 2.848, 16.161], [-7.531, 3.24, 16.153], [-2.175, 2.455, 16.169], [-4.457, 5.538, 16.117], [0.885, 4.772, 16.119], [-1.4, 7.854, 16.145], [-0.988, 0.934, 18.163], [-3.318, 3.996, 18.137], [-5.643, 7.064, 18.031], [-0.302, 6.333, 18.124], [-2.527, 9.413, 18.148], [-6.029, 4.383, 18.136], [-0.698, 3.598, 18.12], [-2.912, 6.717, 18.085], [2.458, 5.944, 18.053], [-3.701, 1.283, 18.194]]}}, {"contact_face": "(100)", "contact_strains_percent": [-1.3, -1.3], "area_angstrom2": 59.2, "formula": "Rh40Sc12Si78", "electron_barrier_eV": 0.49, "hole_barrier_eV": 0.63, "interface_energy_J_per_m2": -1.08, "rough_electron_barriers_at_the_semiconductors_upper_and_lower_faces_from_the_field_in_its_middle_eV": [0.44, 0.54], "k_mesh": [4, 4, 1], "largest_force_eV_per_angstrom": 0.099, "relaxation_settled": true, "thickest_mixed_layer_angstrom": 3.6, "contact_atoms": 52, "contact_atoms_over_3.6_angstrom_from_the_semiconductors": 25, "structure_from_the_learned_potential": {"lattice_angstrom": [[7.693, 0.0, 0.0], [0.0, 7.693, 0.0], [2.109, -0.089, 38.11]], "species": ["Si", "Si", "Rh", "Rh", "Rh", "Si", "Rh", "Rh", "Rh", "Si", "Si", "Si", "Rh", "Si", "Si", "Rh", "Si", "Rh", "Rh", "Rh", "Si", "Si", "Si", "Si", "Si", "Si", "Si", "Si", "Si", "Si", "Si", "Si", "Si", "Si", "Si", "Si", "Si", "Si", "Si", "Si", "Si", "Si", "Si", "Si", "Si", "Si", "Si", "Si", "Si", "Si", "Si", "Si", "Si", "Si", "Si", "Si", "Si", "Si", "Si", "Si", "Si", "Si", "Si", "Si", "Si", "Si", "Si", "Si", "Si", "Si", "Si", "Si", "Si", "Si", "Si", "Si", "Si", "Si", "Si", "Si", "Si", "Si", "Si", "Si", "Rh", "Si", "Si", "Si", "Si", "Si", "Rh", "Rh", "Rh", "Rh", "Sc", "Sc", "Sc", "Sc", "Rh", "Rh", "Rh", "Rh", "Rh", "Rh", "Rh", "Rh", "Sc", "Sc", "Sc", "Sc", "Rh", "Rh", "Rh", "Rh", "Rh", "Rh", "Rh", "Rh", "Rh", "Rh", "Rh", "Rh", "Sc", "Sc", "Sc", "Sc", "Rh", "Rh", "Rh", "Rh"], "cartesian_positions_angstrom": [[7.288, 0.158, -14.731], [7.283, 3.913, -14.703], [3.777, 4.206, -14.59], [5.949, 5.879, -14.478], [3.638, 7.424, -14.436], [3.064, 1.958, -14.454], [5.578, 2.01, -14.223], [1.097, 5.964, -14.153], [0.749, 2.062, -13.82], [2.026, 3.973, -13.167], [5.375, 0.046, -12.819], [2.368, 7.479, -12.494], [4.221, 5.654, -12.381], [4.326, 3.262, -12.295], [6.731, 5.445, -12.305], [0.046, 7.59, -12.051], [7.604, 3.26, -11.845], [2.064, 2.133, -11.401], [5.828, 1.799, -11.301], [1.628, 5.312, -11.284], [3.849, 1.011, -10.246], [3.838, 6.303, -10.182], [0.076, 1.198, -10.026], [7.612, 6.418, -9.954], [2.034, 1.922, -8.91], [5.709, 1.878, -8.876], [1.934, 5.751, -8.849], [5.686, 5.831, -8.802], [5.758, 3.84, -7.55], [1.93, 3.827, -7.516], [1.948, 7.696, -7.505], [5.762, 0.017, -7.418], [3.854, 3.842, -6.138], [3.835, 0.006, -6.095], [-0.009, 3.835, -6.153], [0.024, 0.01, -6.117], [3.846, 5.77, -4.76], [3.846, 1.923, -4.76], [0.0, 5.77, -4.76], [0.0, 1.923, -4.76], [5.77, 1.923, -3.4], [5.77, 5.77, -3.4], [1.923, 1.923, -3.4], [1.923, 5.77, -3.4], [5.77, 3.846, -2.04], [5.77, 7.693, -2.04], [1.923, 3.846, -2.04], [1.923, 7.693, -2.04], [0.0, 0.0, -0.68], [0.0, 3.846, -0.68], [3.846, 0.0, -0.68], [3.846, 3.846, -0.68], [0.0, 1.923, 0.68], [0.0, 5.77, 0.68], [3.846, 1.923, 0.68], [3.846, 5.77, 0.68], [1.923, 5.77, 2.04], [1.923, 1.923, 2.04], [5.77, 5.77, 2.04], [5.77, 1.923, 2.04], [1.923, 7.693, 3.4], [1.923, 3.846, 3.4], [5.77, 7.693, 3.4], [5.77, 3.846, 3.4], [3.846, 3.846, 4.76], [3.846, 0.0, 4.76], [0.0, 3.846, 4.76], [0.0, 0.0, 4.76], [3.824, 5.782, 6.124], [3.825, 1.91, 6.124], [7.711, 5.782, 6.124], [7.712, 1.91, 6.124], [5.768, 1.84, 7.445], [5.767, 5.843, 7.444], [1.92, 5.797, 7.531], [1.922, 1.888, 7.53], [5.769, 3.841, 8.615], [1.917, 3.841, 8.843], [1.92, 7.689, 8.947], [5.766, 7.687, 8.942], [3.994, 3.836, 10.143], [7.536, 3.838, 10.15], [-0.003, 7.685, 10.322], [3.841, 7.685, 10.324], [1.923, 3.836, 11.337], [0.117, 1.962, 11.692], [3.718, 1.964, 11.694], [0.114, 5.713, 11.694], [3.715, 5.71, 11.693], [5.762, 3.838, 11.831], [5.761, 2.065, 13.344], [5.759, 5.607, 13.345], [1.912, 1.835, 13.398], [1.911, 5.837, 13.396], [3.909, 7.683, 13.616], [7.608, 7.684, 13.622], [0.15, 3.836, 13.799], [3.676, 3.836, 13.799], [1.917, 7.676, 15.481], [5.755, 7.684, 15.506], [3.844, 5.789, 15.528], [7.678, 1.885, 15.532], [7.674, 5.788, 15.53], [3.84, 1.885, 15.531], [5.755, 3.83, 15.563], [1.916, 3.838, 15.644], [7.676, 3.841, 17.535], [7.695, 7.683, 17.508], [3.84, 3.837, 17.548], [3.821, 7.687, 17.529], [1.92, 5.778, 17.532], [1.928, 1.899, 17.523], [5.754, 5.764, 17.496], [5.753, 1.911, 17.506], [1.941, 3.829, 19.527], [1.93, 7.684, 19.536], [5.73, 3.824, 19.476], [5.732, 7.692, 19.461], [7.68, 5.77, 19.471], [7.714, 1.902, 19.453], [3.845, 5.761, 19.535], [3.81, 1.911, 19.568], [7.626, 3.838, 21.333], [7.588, 7.684, 21.358], [3.878, 3.838, 21.583], [3.865, 7.679, 21.536], [1.929, 5.747, 21.486], [1.852, 1.914, 21.661], [5.771, 5.77, 21.448], [5.773, 1.913, 21.448]]}, "structure_relaxed_in_r2scan": {"lattice_angstrom": [[7.693, 0.0, 0.0], [0.0, 7.693, 0.0], [2.139, -0.177, 38.082]], "species": ["Si", "Si", "Rh", "Rh", "Rh", "Si", "Rh", "Rh", "Rh", "Si", "Si", "Si", "Rh", "Si", "Si", "Rh", "Si", "Rh", "Rh", "Rh", "Si", "Si", "Si", "Si", "Si", "Si", "Si", "Si", "Si", "Si", "Si", "Si", "Si", "Si", "Si", "Si", "Si", "Si", "Si", "Si", "Si", "Si", "Si", "Si", "Si", "Si", "Si", "Si", "Si", "Si", "Si", "Si", "Si", "Si", "Si", "Si", "Si", "Si", "Si", "Si", "Si", "Si", "Si", "Si", "Si", "Si", "Si", "Si", "Si", "Si", "Si", "Si", "Si", "Si", "Si", "Si", "Si", "Si", "Si", "Si", "Si", "Si", "Si", "Si", "Rh", "Si", "Si", "Si", "Si", "Si", "Rh", "Rh", "Rh", "Rh", "Sc", "Sc", "Sc", "Sc", "Rh", "Rh", "Rh", "Rh", "Rh", "Rh", "Rh", "Rh", "Sc", "Sc", "Sc", "Sc", "Rh", "Rh", "Rh", "Rh", "Rh", "Rh", "Rh", "Rh", "Rh", "Rh", "Rh", "Rh", "Sc", "Sc", "Sc", "Sc", "Rh", "Rh", "Rh", "Rh"], "cartesian_positions_angstrom": [[7.316, 0.254, -14.743], [7.217, 4.037, -14.737], [3.7, 4.157, -14.542], [5.92, 5.985, -14.493], [3.611, 7.646, -14.547], [2.73, 2.044, -14.475], [5.493, 2.06, -14.396], [1.221, 6.128, -14.282], [0.453, 2.219, -13.558], [1.792, 4.094, -13.281], [5.364, 0.201, -12.92], [2.249, 7.733, -12.649], [3.98, 5.884, -12.498], [4.062, 3.458, -12.164], [6.28, 5.583, -12.234], [-0.016, 7.582, -11.91], [7.518, 3.636, -11.622], [2.027, 2.127, -11.339], [5.744, 1.958, -11.395], [1.718, 5.104, -11.186], [3.847, 1.076, -10.237], [3.816, 6.368, -10.204], [0.008, 1.471, -10.144], [7.618, 6.094, -10.091], [2.0, 1.935, -8.888], [5.673, 1.9, -8.892], [1.951, 5.77, -8.809], [5.671, 5.783, -8.842], [5.734, 3.827, -7.529], [1.933, 3.833, -7.487], [1.925, 7.713, -7.496], [5.781, 0.0, -7.473], [3.846, 3.843, -6.118], [3.848, 0.004, -6.124], [-0.018, 3.842, -6.15], [0.01, 0.011, -6.121], [3.846, 5.77, -4.76], [3.846, 1.923, -4.76], [0.0, 5.77, -4.76], [0.0, 1.923, -4.76], [5.77, 1.923, -3.4], [5.77, 5.77, -3.4], [1.923, 1.923, -3.4], [1.923, 5.77, -3.4], [5.77, 3.846, -2.04], [5.77, 7.693, -2.04], [1.923, 3.846, -2.04], [1.923, 7.693, -2.04], [0.0, 0.0, -0.68], [0.0, 3.846, -0.68], [3.846, 0.0, -0.68], [3.846, 3.846, -0.68], [0.0, 1.923, 0.68], [0.0, 5.77, 0.68], [3.846, 1.923, 0.68], [3.846, 5.77, 0.68], [1.923, 5.77, 2.04], [1.923, 1.923, 2.04], [5.77, 5.77, 2.04], [5.77, 1.923, 2.04], [1.923, 7.693, 3.4], [1.923, 3.846, 3.4], [5.77, 7.693, 3.4], [5.77, 3.846, 3.4], [3.846, 3.846, 4.76], [3.846, 0.0, 4.76], [0.0, 3.846, 4.76], [0.0, 0.0, 4.76], [3.832, 5.784, 6.129], [3.832, 1.909, 6.13], [7.707, 5.783, 6.13], [7.708, 1.91, 6.13], [5.77, 1.839, 7.464], [5.769, 5.853, 7.465], [1.923, 5.802, 7.53], [1.923, 1.891, 7.532], [5.769, 3.846, 8.651], [1.922, 3.848, 8.82], [1.922, 7.693, 8.961], [5.769, 7.693, 8.968], [3.972, 3.843, 10.129], [7.568, 3.841, 10.127], [0.001, 7.691, 10.348], [3.842, 7.692, 10.346], [1.924, 3.856, 11.31], [0.11, 1.996, 11.692], [3.733, 1.996, 11.69], [0.114, 5.694, 11.696], [3.728, 5.697, 11.694], [5.769, 3.846, 11.806], [5.767, 2.055, 13.296], [5.766, 5.638, 13.293], [1.923, 1.877, 13.389], [1.918, 5.814, 13.407], [3.888, 7.693, 13.577], [7.644, 7.694, 13.581], [0.132, 3.842, 13.814], [3.709, 3.846, 13.81], [1.924, 7.699, 15.431], [5.766, 7.687, 15.428], [3.859, 5.806, 15.513], [7.669, 1.883, 15.522], [7.678, 5.805, 15.517], [3.869, 1.883, 15.51], [5.767, 3.847, 15.552], [1.923, 3.842, 15.624], [7.679, 3.85, 17.525], [7.707, 7.69, 17.48], [3.855, 3.836, 17.513], [3.824, 7.703, 17.488], [1.926, 5.773, 17.504], [1.931, 1.921, 17.498], [5.758, 5.777, 17.47], [5.764, 1.922, 17.489], [1.947, 3.835, 19.504], [1.932, 7.702, 19.498], [5.729, 3.824, 19.462], [5.746, 7.713, 19.441], [7.674, 5.781, 19.457], [7.728, 1.91, 19.444], [3.864, 5.768, 19.485], [3.805, 1.924, 19.548], [7.619, 3.831, 21.286], [7.613, 7.706, 21.33], [3.879, 3.888, 21.506], [3.867, 7.653, 21.428], [1.929, 5.751, 21.414], [1.922, 1.92, 21.688], [5.791, 5.763, 21.482], [5.764, 1.912, 21.459]]}}], "notes_on_the_results": {"notes": ["the chemical potentials given are in the middle of the range that the two crystals allow; the search could add or remove atoms at those, as if from a reservoir, and the interface energy includes what that gained; had the two crystals been their only source, with pure elements left over, the same cells would give about −1.2 J/m², or less if those elements reacted in turn", "in all of its cells the two crystals have mixed, so the interface isn't abrupt: the barrier there is that of the mixed layer found, and not of the contact's own crystal and face, and the interface energy includes the heat of that reaction, as far as this thin cell and short search let it go"]}, "run_times": ["structure search with the learned potential PET-MAD, 3 runs (130 to 152 atoms): 628 to 1,191 s each on 16 vCPUs (AMD EPYC).", "r²SCAN relaxation in our DFT code, 3 runs (130 to 152 atoms): 144 to 224 s each on 16 vCPUs (AMD EPYC).", "r²SCAN single point in our DFT code (130 atoms): 1,082 s on 16 vCPUs (AMD EPYC).", "r²SCAN single point in our DFT code, 2 runs (130 to 152 atoms): 120 to 200 s each on 16 vCPUs (AMD EPYC)."]}